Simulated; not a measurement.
{"formula": "CaSn2Se3", "space_group": "P-3m1", "property": "refractive index and optical absorption", "method": {"name": "r²SCAN+rVV10 by independent particles, moved to HSE06's gap, without excitons, local fields, phonons or spin–orbit coupling", "program": "dft", "known_error": "In our tests on 54 crystals with direct gaps over 1.2 eV, it missed the refractive index measured below the gap by 3% on average, while Abbe numbers were about a quarter too high, and absorption near the edge was often only half the measured."}, "caution": "Some of these results are doubtful; see the notes after them.", "structure": {"cell": {"a": 4.227, "c": 10.434}, "sites": [["Ca", "1a", 0, 0, 0], ["Sn", "2d", "1/3", "2/3", 0.333], ["Se", "1b", 0, 0, 0.5], ["Se", "2d", "1/3", "2/3", 0.8387]], "relaxed_in": "r²SCAN+rVV10", "starting_structure": "a calculated one from the Open Quantum Materials Database"}, "values": {"refractive_index_at_long_wavelengths": 3.59, "electronic_permittivity": 12.9, "refractive_index_at_589_nm": 4.6, "refractive_index_at_589_nm_by_polarisation": {"across c": 4.82, "along c": 4.15}, "birefringence_at_long_wavelengths": 0.048, "birefringence_at_589_nm": 0.669, "abbe_number": null, "onset_of_direct_absorption_at_1_per_μm_eV": 1.22, "onset_above_band_gap_eV": 0.56, "onset_of_direct_absorption_at_10_per_μm_eV": 1.98, "direct_absorption_at_589_nm_per_μm": 15, "efficiency_of_an_ideal_solar_cell_0.5_μm_thick_by_direct_absorption_percent": 15.2}, "ground_state": {"method": "r²SCAN+rVV10", "program": "dft", "energy_above_hull_meV_per_atom": 69, "magnetic_order": "none"}, "notes_on_the_results": {"notes": ["Every transition is moved up by 0.19 eV, which makes the least direct gap 0.66 eV, as in HSE06. That is also its band gap.", "The transition across r²SCAN+rVV10's least direct gap, at Γ, is weak: its Kane energy 2|p|²/m is 0.72 eV, as a mean over polarisations (0.00 across c and 2.2 along c). The first transition at that point whose mean Kane energy is 1 eV or more lies 1.07 eV higher.", "Direct absorption that is under 1 per μm, but can still matter in a thick piece, begins at the least direct gap of 0.66 eV.", "Some polarisation reaches 1 per μm at 0.90 eV, and at 1.29 eV all of them do, a spread of 0.39 eV. By axis, it is first reached at 1.29 eV across c and 0.90 eV along c.", "Up to 8 eV, the mean ε₂, smoothed by 0.1 eV, has a peak of 27 at 3.0 eV.", "Light of 589 nm lies above the direct gap, so the index there is the real part of a complex one, which we haven't tested and which can change fast with the wavelength. The mean index rises by 0.1069 from 656 to 486 nm, for an Abbe number of 33.7, which doesn't count, since the crystal absorbs at or near those wavelengths.", "Sunlight (AM1.5G) offers 61.1 mA/cm² above the band gap of 0.66 eV, of which a film 500 nm thick on a mirror, with no reflection at its front, absorbs 43.9. With only the radiative loss of a perfect absorber with that gap, a film's efficiency would be 15.2%.", "Spin–orbit coupling, which is left out, narrows the least direct gap by 0.06 eV, and may move the onsets by as much.", "The onsets share the error of HSE06's gap. In our tests on 27 semiconductors to which it gave under 1 eV, HSE06 missed the measured gap by 0.2 eV on average.", "The remaining notes are on the crystal's structure and ground state.", "In r²SCAN+rVV10, a gap as narrow as this crystal's is often half the real one, or less."]}, "run_times": {"this_property": ["HSE06 single point with band energies (6 atoms, 144 k-points, bands at 3 k-points): 24 s on 16 vCPUs (AMD EPYC).", "r²SCAN+rVV10 single point with independent-particle optics (6 atoms, 243 k-points, 78 bands, k·p interpolation between the k-points): 30 s on 4 vCPUs (AMD EPYC).", "r²SCAN+rVV10 single point with independent-particle optics (6 atoms, 243 k-points, 1 k-point for the optics, 14 empty bands): 13 s on 4 vCPUs (AMD EPYC).", "Together these used 9.3 vCPU-minutes."]}}